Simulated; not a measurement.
{"formula": "V6CrCo", "space_group": "Cmmm", "property": "magnetic ground state among collinear orders", "method": {"name": "r²SCAN", "program": "dft", "known_error": "On metals of V to Ni other than oxides and halides in our tests, it told rightly whether a magnet has a net moment or is an antiferromagnet in 82 of 96, made strong magnets' net moments 14% too large on average, and gave moments to 13 of 22 that have no magnetic order. Its competing phases and elements may have used any of our builds. Put on one zero, their energies agreed within 0.13 meV per atom in nine of ten, but about one magnetic run in fifty ended in another state."}, "notes": ["The moments are spins alone, and a site's is that within a sphere whose radius is about 0.4 of its atom's shortest bond.", "A label such as V1 counts that element's sites, in the structure's order.", "The polarisation is averaged over about 0.1 eV.", "Moments that are too large can reverse the polarisation's sign, as they do in iron.", "r²SCAN puts the magnetic metals Cr, Fe and Co too low in energy beside many of their compounds, so one that has been made can seem unstable, most of all where that element is among its competing phases."], "caution": "Some of these results are doubtful; see the notes after them.", "structure": {"cell": {"a": 5.836, "b": 8.376, "c": 4.07}, "sites": [["V", "4e", 0.25, 0.25, 0], ["V", "4h", 0.244, 0, 0.5], ["V", "4j", 0, 0.2508, 0.5], ["Cr", "2a", 0, 0, 0], ["Co", "2b", 0.5, 0, 0]], "relaxed_in": "r²SCAN", "starting_structure": "a calculated one from the Alexandria database"}, "values": {"magnetic_order": "ferrimagnetic", "kind_of_order_is_decided_in_this_method": false, "net_moment_μB_per_formula_unit": 0.0, "site_moments_μB": {"V1": -0.04, "V2": -0.1, "Co": 0.38}, "spin_polarisation_at_fermi_level_percent": 4, "list_of_orders": [{"order": "spins opposed in all of the Co–Co pairs at 4.07 Å and none at 5.10 Å (0.5 μB on Co)", "energy_meV_per_magnetic_atom": -0.3}, {"order": "parallel spins on Co", "energy_meV_per_magnetic_atom": 0}, {"order": "no moments", "energy_meV_per_magnetic_atom": 0.2}, {"order": "spins opposed in all of the Co–Co pairs at 4.07 Å and all at 5.10 Å", "energy_meV_per_magnetic_atom": 0.4}]}, "ground_state": {"method": "r²SCAN", "program": "dft", "energy_above_hull_meV_per_atom": 36}, "notes_on_the_results": {"notes": ["By their coarse meshes of k-points, the list's energies can be several meV off.", "The magnetic order is undecided, since the lowest states are too close to rank with confidence. The values are for one of them. The sites' moments are cancelled by an opposed spin that is spread over the other atoms and between them. DFT often gives a metal weak moments that the real one lacks, so this one's may not be real.", "No state is clearly lower than this one, of those found from 22 collinear starts. The list's distances and energies, per Co, are from rougher runs with fewer k-points, on the structure relaxed from parallel spins. With the two compared states relaxed and with the full k-points, the best other state lies 1.1 meV per Co lower. That is so slight that the state that parallel spins led to is shown by convention."]}}